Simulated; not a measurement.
{"formula": "MoNi4Ru", "space_group": "C2/m", "property": "plasma frequency and Fermi velocity", "method": {"name": "r²SCAN", "program": "The DFT code and BoltzTraP2 26.3.1", "known_error": "In our tests on 28 metals, its plasma frequencies missed the measured ones by 13% in the median and were mostly too high, most of all in the magnets Fe and FeSn, at 1.7 and 2.6 times the measured."}, "notes": ["BoltzTraP2 interpolated the bands from 2114 irreducible k-points. The sums over the Fermi surface are at 300 K, without spin–orbit coupling. The plasma frequency is Drude's, unscreened. All electrons are taken to have one mean free path λ, which isn't calculated. Correlations that make electrons heavier are left out.", "These are the figures of the magnetic order that is given, and can change much with that order."], "caution": "The crystal's structure or ground state is in some doubt; see the notes after the results.", "structure": {"cell": {"a": 4.462, "b": 7.572, "c": 4.442, "beta": 109.94}, "sites": [["Mo", "2a", 0, 0, 0], ["Ni", "4g", 0, 0.3331, 0], ["Ni", "4h", 0, 0.1685, 0.5], ["Ru", "2d", 0, 0.5, 0.5]], "relaxed_in": "r²SCAN", "starting_structure": "a calculated one from the Alexandria database"}, "values": {"plasma_frequency_eV": 3.71, "rms_fermi_velocity_1e5_m_per_s": 2.47, "resistivity_times_mean_free_path_1e-16_ohm_m2": 9.87, "lowest_plasma_frequency_eV": 3.43, "highest_plasma_frequency_eV": 4.03, "resistivity_times_mean_free_path_along_best_axis_1e-16_ohm_m2": 8.49, "resistivity_times_mean_free_path_along_worst_axis_1e-16_ohm_m2": 11.4, "spin_polarisation_of_current_percent": 5}, "ground_state": {"method": "r²SCAN", "program": "dft", "energy_above_hull_meV_per_atom": 66, "magnetic_order": "ferromagnetic", "kind_of_order_is_decided_in_this_method": false}, "notes_on_the_results": {"notes": ["The plasma frequency is 4.03 eV at 4° from [101], 3.65 at 4° from [10−1] and 3.43 along b, with a root mean square of 3.71.", "The resistivity times λ is 8.49 × 10⁻¹⁶ Ω m² at 7° from [101], 10.1 at 7° from [10−1] and 11.4 along b, with a harmonic mean of 9.87.", "The mean plasma frequency is 2.69 eV for the majority spin and 2.55 eV for the minority spin, which add in squares. In these sums the two spins have 0.70 and 0.32 states per eV and atom, with root-mean-square velocities of 2.16 and 3.04 × 10⁵ m/s. With one relaxation time, the current's spin polarisation is 5%, in favour of the majority spin.", "The remaining notes are on the crystal's structure and ground state.", "The magnetic order is undecided, since the lowest states are too close to rank with confidence. DFT often gives a metal weak moments that the real one lacks, so this one's may not be real.", "The ground state leaves out spin–orbit coupling, which is strong on Ru, and can change or remove the moments, and with them the order and any gap."]}, "run_times": {"this_property": ["r²SCAN single point with band energies, 9 runs (6 atoms, 1,452 k-points, spin-polarised): from 15 s (bands at 286 k-points) to 55 s (bands at 529 k-points) on 16 vCPUs, summing to 5.2 min.", "BoltzTraP2, band interpolation and Boltzmann transport, 3 runs (6 atoms, 14 bands): from 6 s (286 irreducible k-points) to 23 s (2,114 irreducible k-points) on 4 vCPUs (AMD EPYC), summing to 38 s.", "Together these used 85 vCPU-minutes."]}}